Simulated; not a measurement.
{"formula": "La4CuZn3", "space_group": "P4/mmm", "property": "relaxed structure and formation energy", "method": {"name": "r²SCAN", "program": "dft", "known_error": "On alloys and other crystals with few anions or none in our tests, it missed measured formation enthalpies by 0.05 eV per atom and volumes by 1.5% on average. Its competing phases and elements may have used any of our builds. Put on one zero, their energies agreed within 0.13 meV per atom in nine of ten, but about one magnetic run in fifty ended in another state."}, "notes": ["A learned potential took the relaxation's first steps, and DFT finished it. No distortion of lower symmetry was looked for, except any that an order of spins or orbitals brings, so the crystal may be unstable against one.", "The hull is built from a list of measured and predicted phases of these elements, in the same method. Most of those were relaxed by a learned potential and then loosely by DFT, which in a few left the potential's cell as it was.", "In our tests the cohesive energies of 22 transition metals missed by 0.4 eV per atom on average, and a compound carries its elements' errors in proportion.", "The states at the Fermi level are averaged over about 0.1 eV.", "A label such as La1 counts that element's sites, in the structure's order.", "The formation energy is relative to double hcp La, fcc Cu and hcp Zn.", "Our list of phases has no other structure of this formula, so none was compared."], "values": {"formation_energy_eV_per_atom": -0.273, "energy_above_hull_meV_per_atom": 14, "cohesive_energy_eV_per_atom": 3.28, "band_gap_eV": 0.0, "states_at_fermi_level_per_eV_per_atom": 0.96, "unenhanced_sommerfeld_coefficient_mJ_per_K2_per_mol_of_atoms": 2.26, "density_g_per_cm3": 6.53, "volume_Å3_per_atom": 25.9, "magnetic_order": "none", "dimensions_of_bonding": 3, "is_polar": false, "nearest_neighbours_Å": {"La–Cu": 3.18, "La–Zn": 3.23}, "neighbours": {"La1": "4 Cu at 3.18 Å, 4 Zn at 3.26 Å and 6 La (1 at 3.54, 4 at 3.74 and 1 at 3.77 Å)", "La2": "8 Zn (4 at 3.23 and 4 at 3.24 Å) and 6 La (4 at 3.74, 1 at 3.75 and 1 at 3.77 Å)", "Cu": "8 La at 3.18 Å [cube]", "Zn1": "8 La at 3.24 Å [cube]", "Zn2": "8 La (4 at 3.23 and 4 at 3.26 Å)"}, "shortest_distances_of_other_pairs_Å": {"Cu–Zn": 3.68, "Zn–Zn": 3.73, "Cu–Cu": 3.74}, "lowest_mixture_of_other_formulas": [{"formula": "LaZn", "space_group": "Pm-3m", "share_of_atoms": 0.625, "formation_energy_eV_per_atom": -0.329, "structure_is_from": "the Materials Project"}, {"formula": "LaCu2", "space_group": "P6/mmm", "share_of_atoms": 0.188, "formation_energy_eV_per_atom": -0.195, "structure_is_from": "the Materials Project"}, {"formula": "La2Zn", "space_group": "I4/mmm", "share_of_atoms": 0.188, "formation_energy_eV_per_atom": -0.242, "structure_is_by_analogy": true}], "energy_above_that_mixture_meV_per_atom": 14}, "structure": {"cell": {"a": 3.738, "c": 14.832}, "sites": [["La", "2g", 0, 0, 0.1195], ["La", "2g", 0, 0, 0.3736], ["Cu", "1c", 0.5, 0.5, 0], ["Zn", "1d", 0.5, 0.5, 0.5], ["Zn", "2h", 0.5, 0.5, 0.2482]], "relaxed_in": "r²SCAN", "before_relaxation": {"source": "a calculated one from the Alexandria database", "space_group": "P4/mmm", "cell": {"a": 3.747, "c": 14.918}, "sites": [["La", "2g", 0, 0, 0.1201], ["La", "2g", 0, 0, 0.3733], ["Cu", "1c", 0.5, 0.5, 0], ["Zn", "1d", 0.5, 0.5, 0.5], ["Zn", "2h", 0.5, 0.5, 0.2487]]}}, "notes_on_the_results": {"notes": ["The relaxed crystal is itself among the listed phases, one from Alexandria.", "No lower state came from starting with parallel or opposed spins."]}, "run_times": {"relaxation_and_ground_state": ["The learned potential PET-MAD, first guess at the structure, which DFT may not use (8 atoms): 17 s on 4 vCPUs (AMD EPYC).", "r²SCAN single point, 8 runs (8 atoms): from 11 s (256 k-points, light settings) to 55 s (256 k-points, spin-polarised, light settings) on 4 vCPUs (AMD EPYC), summing to 3.6 min.", "r²SCAN single point, 8 runs (16 atoms, 128 k-points, spin-polarised, light settings): 15 to 32 s each on 16 vCPUs (AMD EPYC), summing to 2.5 min.", "r²SCAN relaxation (8 atoms, 196 k-points, 5 steps): 20 s on 4 vCPUs (AMD EPYC).", "r²SCAN relaxation (8 atoms, 484 k-points, 4 steps): 11 s on 16 vCPUs (AMD EPYC).", "r²SCAN single point with band energies (8 atoms, 256 k-points, bands at 123 k-points): 9 s on 16 vCPUs (AMD EPYC).", "Together these used 63 vCPU-minutes."]}}